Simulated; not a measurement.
{"stack_from_the_bottom_up": "Si-terminated CoSi2(111) | 4 atomic planes of Ru(0001) | Si-terminated CoSi2(111)", "subject": "The electrical resistance and the adhesion of a thin crystalline layer between two conductors, as at the floor of a via in a chip's wiring.", "series": ["Conductors on both sides of 4 atomic planes of Ru(0001) (what changes is the conductor, and with it the match of the lattices)", "Liners between two crystals of Si-terminated CoSi2(111) (what changes is the liner, which is one sheet, a film of about 1 nm, or a few such films)"], "method": {"structure": "Plane-wave PAW r²SCAN in our DFT code, at 0 K, with a smooth cutoff centred on 510 eV and no spin–orbit coupling. The slab has 220 atoms and 85 Å², with vacuum beyond it and a dipole correction. Its crystals share one plane lattice, at which each bulk was relaxed along the normal. Each lead's outer planes keep that bulk's spacing, and the upper ones move as one block. The rest was relaxed with 12 k-points in the plane and 0.2 eV of Gaussian smearing, without spin.", "search": "The learned potentials PET-MAD-XS and PET-MAD proposed forms, in 360 relaxations and short anneals. Those varied each crystal's translation and twin, and the number of each lead's atoms at its face (by whole formula units), which come from or go to its bulk. 2 of 2 independent searches ended within 0.01 J/m² of PET-MAD's lowest. r²SCAN relaxed 5 forms, and the lowest that kept both leads' crystals whole is given. The faces, their terminations and orientation, and the repeat were chosen, and not searched. The interfaces were kept sharp, so mixing and reaction weren't tried.", "resistance": "Landauer transmission at zero bias between two semi-infinite perfect crystals, from plane-wave PAW DFT in our DFT code, in r²SCAN, PBEsol and LAK (the meta-GGA of Lebeda, Aschebrock and Kümmel), all on one structure. The junction's potential comes from a slab of 346 atoms, with about 15 Å or more of each crystal, k-points that span 38 Å or more, a Gaussian smearing of 0.1 eV and no search for lower electronic states. Each crystal's potential comes from a bulk run of its own. The plane waves fade out smoothly around 510 eV in r²SCAN, 390 eV in PBEsol and 570 eV in LAK. The conductance per area, G, is averaged over the electrons' energies at 300 K, with the atoms at rest, and is summed over 74 inequivalent k-points in r²SCAN, on a fixed mesh of 12×12. With G₁ and G₂ the perfect crystals' ballistic conductances, the specific resistance is 1/G − (1/G₁ + 1/G₂)/2, a formula that takes the arriving electrons' directions to be randomised. 1 fΩ m² is 10⁻¹⁵ Ω m².", "adhesion": "The work of adhesion parts two materials. A bare lead is left with a perfect, pure face, for which any atoms come from or go to its bulk, and a film stays on its other side. The stack has the same layers from both ends, so only its upper side was parted. Each half keeps the stack's plane lattice, and was shaken and relaxed by r²SCAN, with no search for reconstructions. The energies are single points with 22 k-points and 0.15 eV of smearing, extrapolated to none, each with a search for lower electronic states, which tries other magnetic orders in r²SCAN only. PBEsol and RPBE use r²SCAN's structures, scaled evenly to their own mean volume of the two leads."}, "checks_and_errors": {"resistance": "This method missed its lab check. On sharp joins of 27 pairs of elemental metals, the main method differed from the resistances measured in cold, mostly sputtered multilayers by a factor of 1.8 on average, with 16 too high, and several off by over threefold. A magnet counted by a quarter of the sum of its two spins' resistances. Without the 4 pairs that mix most in those samples the mean factor was 1.6. Where two pairs' measurements differ by over 75%, it ordered them rightly 83% of the time. Through a layer of h-BN it was many orders of magnitude under the one measurement, whose transferred sheet may not have been in clean contact. We found no usable measurement for a conducting liner, a residue or a compound's join. As a second code, SIESTA with TBtrans repeated 88 of our smaller junctions in PBEsol, on the same structures and by the same formula. Of those, 53 had a liner or residue, and 81 were drawn at random. It gave no result on 2 more. It hadn't finished 2 more. Our DFT code's whole resistance differed from SIESTA's by a median 1.9%, and by at most 17%.", "adhesion": "Works of adhesion missed our lab check, on 12 similar pairs, nearly all with Cu. Clean cells at 0 K differed from the measurements, most of which were made hot, by 99% of their size on average (10 too high).", "our_tests_of_these_stacks": "In 12 stacks, longer leads with refined k-points moved the resistance by under 4%, but by 9% through graphene. In eight, denser k-points moved the work by under 1%. Relaxing 4 Å more of each lead moved the work by up to 3%, and the resistance by up to 4% in six joins and by 5, 9 and 21% through three crystalline films. In 11 such stacks drawn at random, a search of twice the effort from another seed found a form over 0.01 J/m² lower once, by 0.08 J/m². The match matters more: Mo(001) | TiN(001) | Mo(001) had about three times the resistance and twice the adhesion with Mo[100] along TiN[110], atom for atom, as with their cube axes aligned, at 8:9 cells. ", "limits": "The film has no vacancies or grain boundaries, and its atoms are at rest, so it lacks a real film's own resistivity, and its resistance needn't rise with its thickness. A real liner is often amorphous, off its formula or oxidised. A small repeat has no widely spaced misfit dislocations, and fixes the crystals' orientation and strain."}, "layers_in_r²SCAN": {"lower CoSi2": {"crystal": "fluorite", "surface_cells": 7, "principal_strains_in_the_plane_percent": [-0.6, -0.6], "strain_along_the_normal_percent": 0.5}, "Ru": {"crystal": "hcp", "surface_cells": 13, "principal_strains_in_the_plane_percent": [1.3, 1.3], "height_from_its_lowest_atom_to_its_highest_A": 7.41, "mean_and_largest_distance_of_an_atom_from_its_crystal's_site_A": [0.12, 0.53], "least_angle_between_its_closest_rows_and_those_of_the_crystal_below_deg": 5}, "upper CoSi2": {"crystal": "fluorite", "surface_cells": 7, "principal_strains_in_the_plane_percent": [-0.6, -0.6], "strain_along_the_normal_percent": 0.5, "least_angle_between_its_closest_rows_and_those_of_the_crystal_below_deg": 5, "orientation": "the lower lead's"}, "atoms_added_to_the_lower_and_the_upper_lead's_perfect_face": [0, 0]}, "resistance": {"by_method": {"r²SCAN": {"specific_resistance_fOhm_m2": 2.75, "conductance_per_fOhm_m2": 0.2522, "perfect_crystal's_ballistic_conductance_per_fOhm_m2": 0.827, "percent_of_channels_reflected": 69.5, "change_in_the_resistance_on_every_other_k_point_percent": 1.0}, "PBEsol": {"specific_resistance_fOhm_m2": 2.67, "conductance_per_fOhm_m2": 0.2584, "perfect_crystal's_ballistic_conductance_per_fOhm_m2": 0.834, "percent_of_channels_reflected": 69.0, "change_in_the_resistance_on_every_other_k_point_percent": -0.2}, "LAK": {"specific_resistance_fOhm_m2": 2.87, "conductance_per_fOhm_m2": 0.2447, "perfect_crystal's_ballistic_conductance_per_fOhm_m2": 0.82, "percent_of_channels_reflected": 70.2, "change_in_the_resistance_on_every_other_k_point_percent": 1.7}}, "range_across_methods_as_percent_of_their_mean": 7.1, "what_it_adds_to_a_via_of_10_by_10_nm_in_r²SCAN_ohm": 27.5}, "adhesion": {"Ru | upper CoSi2": {"work_of_adhesion_J_m2": {"r²SCAN": 3.89, "PBEsol": 4.13, "RPBE": 3.23}, "work_functions_of_the_parted_faces_in_r²SCAN_eV": {"lower half": 4.89, "upper half": 5.18}}}, "with_copper_for_comparison": {"Cu(111) | 4 atomic planes of Ru(0001) | Cu(111)": {"specific_resistance_fOhm_m2": {"r²SCAN": 1.09, "PBEsol": 1.11, "LAK": 1.06}, "work_of_adhesion_J_m2": {"r²SCAN": 3.29, "PBEsol": 3.53, "RPBE": 2.54}}}, "bonds_and_charges_in_r²SCAN": {"lower CoSi2 | Ru": {"spacing_of_the_two_first_layers_A": 1.89, "their_ranges_of_heights_A": [0.03, 0.74], "pairs_of_the_two_materials": {"Si-Ru": {"shortest_A": 2.28, "within_3.07_A": {"per_nm2": 29.6, "mean_A": 2.6}}, "Co-Ru": {"shortest_A": 2.68, "within_3.3_A": {"per_nm2": 17.7, "mean_A": 2.78}}}, "atoms_at_the_interface": {"lower CoSi2": {"Si": {"atoms": 7, "mean_bader_charge_e": 0.7}}, "Ru": {"Ru": {"atoms": 13, "mean_bader_charge_e": -0.17}}}}, "Ru | upper CoSi2": {"spacing_of_the_two_first_layers_A": 1.89, "their_ranges_of_heights_A": [0.74, 0.03], "pairs_of_the_two_materials": {"Ru-Si": {"shortest_A": 2.28, "within_3.07_A": {"per_nm2": 29.6, "mean_A": 2.6}}, "Ru-Co": {"shortest_A": 2.68, "within_3.3_A": {"per_nm2": 17.7, "mean_A": 2.78}}}, "atoms_at_the_interface": {"Ru": {"Ru": {"atoms": 13, "mean_bader_charge_e": -0.17}}, "upper CoSi2": {"Si": {"atoms": 7, "mean_bader_charge_e": 0.7}}}}, "the leads' deeper relaxed planes": {"lower CoSi2": {"Si": {"atoms": 21, "mean_bader_charge_e": 0.57}, "Co": {"atoms": 7, "mean_bader_charge_e": -1.16}}, "upper CoSi2": {"Si": {"atoms": 21, "mean_bader_charge_e": 0.57}, "Co": {"atoms": 7, "mean_bader_charge_e": -1.16}}}, "net_bader_charge_e_per_nm2": {"lower CoSi2": 2.4, "Ru": -4.7, "upper CoSi2": 2.4}}, "structure": {"about": "The relaxed slab. Its first 42 atoms and its next 42 are perfect crystal, which the lower and the upper lead continue.", "cell_A": [[9.8798, 0.0, 0.0], [-4.9399, 8.5562, 0.0], [0.0, 0.0, 46.0]], "atoms_A": [["Si", 4.234, 6.519, 11.148], ["Si", 8.468, 1.63, 11.148], ["Si", -2.117, 5.297, 11.148], ["Si", 2.117, 0.407, 11.148], ["Si", 1.411, 4.074, 11.148], ["Si", 0.706, 7.741, 11.148], ["Si", 4.94, 2.852, 11.148], ["Co", 3.529, 4.482, 10.367], ["Co", 2.823, 8.149, 10.367], ["Co", 7.057, 3.26, 10.367], ["Co", -3.529, 6.926, 10.367], ["Co", 0.706, 2.037, 10.367], ["Co", 0.0, 5.704, 10.367], ["Co", 4.234, 0.815, 10.367], ["Si", 5.646, 4.889, 9.585], ["Si", 0.0, 0.0, 9.585], ["Si", -0.706, 3.667, 9.585], ["Si", -1.411, 7.334, 9.585], ["Si", 2.823, 2.445, 9.585], ["Si", 2.117, 6.112, 9.585], ["Si", 6.351, 1.222, 9.585], ["Si", 2.823, 8.149, 8.064], ["Si", 7.057, 3.26, 8.064], ["Si", -3.529, 6.926, 8.064], ["Si", 0.706, 2.037, 8.064], ["Si", 0.0, 5.704, 8.064], ["Si", 4.234, 0.815, 8.064], ["Si", 3.529, 4.482, 8.064], ["Co", 2.117, 6.112, 7.282], ["Co", 6.351, 1.222, 7.282], ["Co", 5.646, 4.889, 7.282], ["Co", 0.0, 0.0, 7.282], ["Co", -0.706, 3.667, 7.282], ["Co", -1.411, 7.334, 7.282], ["Co", 2.823, 2.445, 7.282], ["Si", 4.234, 6.519, 6.5], ["Si", 8.468, 1.63, 6.5], ["Si", -2.117, 5.297, 6.5], ["Si", 2.117, 0.407, 6.5], ["Si", 1.411, 4.074, 6.5], ["Si", 0.706, 7.741, 6.5], ["Si", 4.94, 2.852, 6.5], ["Si", 2.576, 2.939, 33.489], ["Si", 1.87, 6.606, 33.489], ["Si", 6.105, 1.717, 33.489], ["Si", 5.399, 5.384, 33.489], ["Si", -0.247, 0.495, 33.489], ["Si", -0.952, 4.162, 33.489], ["Si", -1.658, 7.829, 33.489], ["Co", 0.459, 2.532, 34.271], ["Co", -0.247, 6.199, 34.271], ["Co", 3.988, 1.31, 34.271], ["Co", 3.282, 4.977, 34.271], ["Co", 7.516, 0.087, 34.271], ["Co", 6.81, 3.754, 34.271], ["Co", -3.775, 7.421, 34.271], ["Si", 1.165, 4.569, 35.053], ["Si", 0.459, 8.236, 35.053], ["Si", 4.693, 3.347, 35.053], ["Si", 3.988, 7.014, 35.053], ["Si", 8.222, 2.125, 35.053], ["Si", -2.364, 5.792, 35.053], ["Si", 1.87, 0.902, 35.053], ["Si", 3.988, 1.31, 36.574], ["Si", 3.282, 4.977, 36.574], ["Si", 7.516, 0.087, 36.574], ["Si", 6.81, 3.754, 36.574], ["Si", -3.775, 7.421, 36.574], ["Si", 0.459, 2.532, 36.574], ["Si", -0.247, 6.199, 36.574], ["Co", 1.87, 0.902, 37.356], ["Co", 1.165, 4.569, 37.356], ["Co", 0.459, 8.236, 37.356], ["Co", 4.693, 3.347, 37.356], ["Co", 3.988, 7.014, 37.356], ["Co", 8.222, 2.125, 37.356], ["Co", -2.364, 5.792, 37.356], ["Si", 2.576, 2.939, 38.138], ["Si", 1.87, 6.606, 38.138], ["Si", 6.105, 1.717, 38.138], ["Si", 5.399, 5.384, 38.138], ["Si", -0.247, 0.495, 38.138], ["Si", -0.952, 4.162, 38.138], ["Si", -1.658, 7.829, 38.138], ["Si", 7.058, 3.262, 17.254], ["Si", -3.488, 6.722, 17.259], ["Si", 0.499, 2.128, 17.28], ["Si", -0.203, 5.616, 17.253], ["Si", 4.421, 0.951, 17.276], ["Si", 3.71, 4.345, 17.249], ["Si", 2.848, 8.384, 17.26], ["Co", 6.408, 1.273, 16.342], ["Co", 5.66, 4.83, 16.354], ["Co", -4.85, 8.498, 16.759], ["Co", -0.768, 3.691, 16.346], ["Co", -1.389, 7.444, 16.766], ["Co", 2.728, 2.398, 16.769], ["Co", 2.125, 6.114, 16.931], ["Si", 8.539, 1.607, 15.657], ["Si", -2.125, 5.365, 15.66], ["Si", 2.123, 0.408, 15.77], ["Si", 1.427, 4.103, 15.8], ["Si", 0.733, 7.72, 15.796], ["Si", 4.891, 2.812, 15.66], ["Si", 4.206, 6.519, 15.795], ["Si", 5.641, 4.892, 14.122], ["Si", -4.915, 8.537, 14.31], ["Si", -0.698, 3.673, 14.118], ["Si", -1.4, 7.363, 14.312], ["Si", 2.798, 2.437, 14.312], ["Si", 2.12, 6.112, 14.36], ["Si", 6.358, 1.217, 14.115], ["Co", 4.896, 2.839, 13.42], ["Co", 4.196, 6.548, 13.508], ["Co", 8.508, 1.599, 13.418], ["Co", -2.106, 5.346, 13.421], ["Co", 2.121, 0.407, 13.502], ["Co", 1.458, 4.095, 13.51], ["Co", 0.704, 7.694, 13.508], ["Si", 7.058, 3.261, 12.658], ["Si", -3.561, 6.954, 12.668], ["Si", 0.748, 2.053, 12.668], ["Si", 0.029, 5.692, 12.658], ["Si", 4.229, 0.774, 12.668], ["Si", 3.526, 4.513, 12.657], ["Si", 2.8, 8.131, 12.657], ["Ru", -1.224, 3.712, 19.047], ["Ru", 1.462, 3.053, 19.22], ["Ru", 3.979, 2.413, 19.172], ["Ru", 6.665, 1.631, 19.042], ["Ru", -0.55, 0.984, 19.149], ["Ru", 2.119, 0.393, 18.614], ["Ru", -0.186, 8.195, 19.21], ["Ru", 2.466, 7.533, 19.342], ["Ru", 5.111, 7.027, 19.217], ["Ru", -2.002, 6.339, 19.156], ["Ru", 0.698, 5.658, 19.35], ["Ru", 3.216, 5.076, 19.349], ["Ru", 5.855, 4.384, 19.066], ["Ru", 7.042, 3.246, 21.157], ["Ru", -0.127, 2.596, 21.203], ["Ru", 2.519, 1.896, 21.248], ["Ru", 5.134, 1.254, 21.213], ["Ru", 7.816, 0.616, 21.251], ["Ru", -4.275, 8.51, 21.209], ["Ru", -1.689, 7.86, 21.251], ["Ru", 0.958, 7.199, 21.384], ["Ru", 3.684, 6.525, 21.401], ["Ru", 6.301, 5.886, 21.23], ["Ru", -0.928, 5.214, 21.265], ["Ru", 1.771, 4.559, 21.405], ["Ru", 4.415, 3.903, 21.307], ["Ru", -1.312, 3.676, 23.232], ["Ru", 1.387, 3.022, 23.373], ["Ru", 4.038, 2.35, 23.408], ["Ru", 6.655, 1.71, 23.237], ["Ru", -0.499, 1.036, 23.253], ["Ru", 2.149, 0.376, 23.386], ["Ru", -0.206, 8.282, 23.429], ["Ru", 2.523, 7.62, 23.387], ["Ru", 5.205, 6.982, 23.425], ["Ru", -2.059, 6.34, 23.389], ["Ru", 0.586, 5.64, 23.435], ["Ru", 3.297, 4.99, 23.48], ["Ru", 5.924, 4.333, 23.331], ["Ru", 7.123, 3.16, 25.289], ["Ru", -0.239, 2.578, 25.287], ["Ru", 2.461, 1.896, 25.481], ["Ru", 5.228, 1.209, 25.42], ["Ru", 7.874, 0.702, 25.296], ["Ru", 0.645, 0.041, 25.428], ["Ru", -1.66, 7.843, 26.024], ["Ru", 1.01, 7.252, 25.489], ["Ru", 3.674, 6.604, 25.595], ["Ru", 6.36, 5.823, 25.465], ["Ru", -1.002, 5.183, 25.418], ["Ru", 1.683, 4.523, 25.59], ["Ru", 4.484, 3.852, 25.571], ["Si", -0.04, 6.108, 27.357], ["Si", 3.947, 1.515, 27.378], ["Si", 3.281, 4.974, 27.383], ["Si", 2.551, 8.409, 27.378], ["Si", 6.628, 3.891, 27.388], ["Si", -3.962, 7.285, 27.362], ["Si", 0.662, 2.621, 27.385], ["Co", -2.269, 5.838, 27.869], ["Co", 1.848, 0.792, 27.871], ["Co", 1.227, 4.545, 28.291], ["Co", 0.369, 8.295, 27.879], ["Co", 4.679, 3.406, 28.283], ["Co", 3.931, 6.963, 28.296], ["Co", 8.213, 2.122, 27.707], ["Si", -1.664, 7.829, 28.867], ["Si", 2.584, 2.871, 28.977], ["Si", 1.8, 6.629, 28.981], ["Si", 6.133, 1.717, 28.842], ["Si", 5.448, 5.424, 28.977], ["Si", -0.274, 0.516, 28.841], ["Si", -0.968, 4.133, 28.838], ["Si", 1.157, 4.563, 30.52], ["Si", 0.434, 8.255, 30.327], ["Si", 4.698, 3.344, 30.516], ["Si", 3.981, 7.02, 30.522], ["Si", 8.219, 2.124, 30.277], ["Si", -2.339, 5.799, 30.326], ["Si", 1.859, 0.873, 30.326], ["Co", -0.999, 4.141, 31.128], ["Co", -1.662, 7.829, 31.135], ["Co", 2.565, 2.89, 31.217], ["Co", 1.831, 6.638, 31.22], ["Co", 6.142, 1.689, 31.13], ["Co", 5.443, 5.398, 31.217], ["Co", -0.245, 0.542, 31.13], ["Si", -0.289, 6.184, 31.969], ["Si", 4.02, 1.282, 31.97], ["Si", 3.281, 4.975, 31.98], ["Si", 7.539, 0.105, 31.981], ["Si", 6.813, 3.723, 31.98], ["Si", -3.77, 7.462, 31.97], ["Si", 0.43, 2.544, 31.98]]}, "run_times": ["r²SCAN relaxation of a bulk crystal, in our DFT code, 2 runs (2 to 3 atoms): 5 to 8 s each on 8 vCPUs (AMD EPYC).", "r²SCAN relaxation of the bulk crystals on their common plane lattice, in our DFT code (3 atoms): 42 s on 16 vCPUs (AMD EPYC).", "search for the stack's forms with the learned potentials PET-MAD-XS and PET-MAD, 2 runs (220 atoms): 1,303 to 1,431 s each on 16 vCPUs (AMD EPYC).", "r²SCAN relaxation of the stack, in our DFT code, 5 runs (220 to 223 atoms): 43 to 53 s each on one H200.", "r²SCAN single point of a strained bulk crystal, in our DFT code (3 atoms): 43 s on 16 vCPUs (AMD EPYC).", "r²SCAN single point, in our DFT code, 3 runs (84 to 220 atoms): 34 to 125 s each on one H200.", "r²SCAN relaxation of one of the parted halves, in our DFT code, 2 runs (84 to 136 atoms): 10 to 19 s each on one H200.", "PBEsol relaxation of a bulk crystal, in our DFT code (3 atoms): 8 s on 8 vCPUs (AMD EPYC).", "PBEsol single point, in our DFT code, 3 runs (84 to 220 atoms): 17 to 65 s each on one H200.", "RPBE relaxation of a bulk crystal, in our DFT code (3 atoms): 11 s on 8 vCPUs (AMD EPYC).", "RPBE single point, in our DFT code, 3 runs (84 to 220 atoms): 18 to 62 s each on one H200.", "r²SCAN transmission in our DFT code (346 atoms): 153 s on one H200.", "PBEsol transmission in our DFT code (346 atoms): 96 s on one H200.", "LAK transmission in our DFT code (346 atoms): 150 s on one H200."]}